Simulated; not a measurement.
{"formula": "CuMnInTe3", "space_group": "Cm", "property": "effective masses", "method": {"name": "r²SCAN+rVV10 without spin–orbit coupling or phonons, as the bare bands' conductivity masses, averaged over each edge's carriers at 300 K", "program": "The DFT code and BoltzTraP2 26.3.1", "known_error": "We have no test on magnets, whose masses depend strongly on the functional."}, "notes": ["A carrier's mass is the harmonic mean over directions.", "The distance to the next band is the least at one k-point, among the states within 0.1 eV of the edge.", "The masses are averaged over magnetic domains.", "Spin–orbit coupling on its heavy atoms can change the masses markedly.", "The moments are held in their order, which a real crystal may have lost at 300 K. Another order, even of nearly the same energy, can halve or double a heavy mass.", "The remaining notes are on the crystal's structure and ground state.", "Without a U, the gap in r²SCAN+rVV10 of a compound with moments on an open d shell can be several times too narrow.", "r²SCAN+rVV10 can choose the wrong magnetic order, or give one to a crystal that really has none."], "caution": "Some of these results are doubtful; see the notes after them.", "values": {"electron_mass_mₑ": 0.48, "electron_masses_by_direction_mₑ": {"along b": 0.3, "at 15° from the normal to the ab plane": 0.49, "at 15° from a": 1.1}, "electron_density_of_states_mass_mₑ": 0.83, "effective_density_of_conduction_states_at_300_K_per_cm3": 1.9e+19, "distance_to_the_next_conduction_band_of_its_spin_eV": 0.11, "hole_mass_mₑ": 0.72, "hole_masses_by_direction_mₑ": {"along b": 0.29, "at 3° from c": 1.4, "at 3° from the normal to the bc plane": 24}, "hole_density_of_states_mass_mₑ": 1.9, "effective_density_of_valence_states_at_300_K_per_cm3": 6.7e+19, "distance_to_the_next_valence_band_of_its_spin_eV": 0.04}, "structure": {"cell": {"a": 14.604, "b": 4.397, "c": 6.221, "beta": 115.18}, "sites": [["Cu", "2a", 0, 0, 0], ["Mn", "2a", 0.3388, 0, 0.3271], ["In", "2a", 0.6647, 0, 0.6404], ["Te", "2a", 0.161, 0, 0.924], ["Te", "2a", 0.4959, 0, 0.2074], ["Te", "2a", 0.8464, 0, 0.5891]], "relaxed_in": "r²SCAN+rVV10", "starting_structure": "a calculated one from the Materials Project"}, "ground_state": {"method": "r²SCAN+rVV10", "program": "dft", "energy_above_hull_meV_per_atom": 24, "magnetic_order": "antiferromagnetic"}, "notes_on_the_results": {"notes": ["HSE06 puts a band edge in another valley, so the masses may differ from these.", "The magnetic cell is twice as large as the crystal's primitive cell. That folds the bands, so the next band can be the same one, brought from another wavevector."]}, "run_times": {"this_property": ["r²SCAN+rVV10 single point with band energies, 6 runs (12 atoms, 120 k-points, spin-polarised): from 29 s (bands at 1 k-point) to 2.0 min (bands at 291 k-points) on 16 vCPUs (AMD EPYC), summing to 8.3 min.", "BoltzTraP2, band interpolation and Boltzmann transport (12 atoms, 10 bands, 603 irreducible k-points): 8 s on 4 vCPUs (AMD EPYC).", "Together these used 2.2 vCPU-hours."]}}